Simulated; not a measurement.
{"formula": "CsAuBr3", "space_group": "I4/mmm", "property": "lattice thermal conductivity", "of": {"temperature_K": 300}, "method": {"name": "the phonons' Boltzmann equation with three-phonon, four-phonon and isotope scattering, and wave-like tunnelling between branches, on forces from r²SCAN+rVV10", "program": "The DFT code, phono3py 4.13 and FourPhonon 1.3, with our own scripts for the force constants", "known_error": "In our test of r²SCAN near 300 K on 7 crystals with such strongly damped phonons, it was typically a factor of 1.4 from the measured value, and mostly too low."}, "notes": ["The crystal is taken as perfectly ordered, and any mixing of its elements on one kind of site, as in a solid solution, would usually lower the conductivity, and greatly if their masses differ widely.", "The conductivity is a mean over directions, for the perfect lattice as it is at 0 K, whether or not that survives to this temperature.", "The force constants were fitted to the forces in 82 randomly displaced supercells, with Born charges found by perturbation theory with r²SCAN.", "The strongest bonds set the cubic forces' share, which says little of a loosely held atom.", "The carriers' medians are weighted by the heat that each mode carries, and that of the free path needn't be the product of the other two. These medians follow whichever modes still carry the heat, so more scattering can raise them.", "Branches are counted from the lowest at each wavevector.", "The phonons' mesh has 810 wavevectors, and a listed mode's share of the heat is that of all its equivalent wavevectors together. The modes nearest Γ also stand for the longer waves that the mesh misses, so their shares, and those of the lowest frequencies, depend on the mesh. The four-phonon rates are sampled at random, so the lifetime and share of a mode that is scattered mostly that way can be far off.", "Tunnelling between branches is in the conductivity, and is left out of the shares of the heat and of the medians.", "An element's sites are numbered in the order in which the structure lists them.", "Wavevectors q are in the reciprocal axes of the conventional cell.", "The values leave out spin–orbit coupling."], "caution": "Some of these results are doubtful; see the notes after them.", "values": {"conductivity_W_per_m_K": 0.37, "conductivity_by_axis_W_per_m_K": {"a": 0.39, "b": 0.39, "c": 0.32}, "isotopically_pure_conductivity_W_per_m_K": 0.37, "conductivity_in_100_nm_grains_W_per_m_K": 0.34, "conductivity_by_axis_within_one_100_nm_grain_W_per_m_K": {"a": 0.36, "b": 0.36, "c": 0.3}, "frequency_below_which_heat_is_carried_in_100_nm_grains_cm-1": {"50%": 27, "90%": 148}, "percent_of_heat_by_the_lowest_three_branches_in_100_nm_grains": 67, "lattice_thermal_diffusivity_mm2_per_s": 0.3, "isochoric_heat_capacity_MJ_per_m3_K": 1.22, "heat_carriers": {"median_free_path_nm": 4.2, "median_speed_km_per_s": 1.3, "median_lifetime_ps": 3.3, "percent_of_heat_capacity_that_carries_half_the_heat": 1.7}, "frequency_below_which_heat_is_carried_cm-1": {"50%": 25, "90%": 147}, "percent_of_heat_by_frequency_cm-1": {"0 to 20": 37, "20 to 40": 37, "40 to 60": 11, "60 to 80": 3, "80 to 100": 0, "100 to 120": 0, "120 to 140": 0, "140 to 160": 6, "160 to 180": 4, "over 180": 2}, "percent_of_heat_by_branch": {"1": 19, "2": 26, "3": 26, "4": 1, "5": 1, "6": 2, "7 to 30": 26}, "modes_that_carry_the_most_heat": [{"branch": 3, "at": "q = (1/9, 0, 0)", "equivalent_wavevectors": 4, "frequency_cm-1": 12, "speed_km_per_s": 2.5, "lifetime_ps": 18, "percent_of_heat": 4.1}, {"branch": 3, "at": "q = (1/9, 0, 1/5)", "equivalent_wavevectors": 8, "frequency_cm-1": 17, "speed_km_per_s": 2.3, "lifetime_ps": 9.1, "percent_of_heat": 3.5}, {"branch": 2, "at": "q = (1/9, 0, 0)", "equivalent_wavevectors": 4, "frequency_cm-1": 7, "speed_km_per_s": 1.5, "lifetime_ps": 42, "percent_of_heat": 3.3}, {"branch": 3, "at": "q = (0, 0, 1/5)", "equivalent_wavevectors": 2, "frequency_cm-1": 16, "speed_km_per_s": 2.6, "lifetime_ps": 15, "percent_of_heat": 2.4}, {"branch": 2, "at": "q = (1/9, 0, 1/5)", "equivalent_wavevectors": 8, "frequency_cm-1": 12, "speed_km_per_s": 1.8, "lifetime_ps": 11, "percent_of_heat": 2.4}, {"branch": 3, "at": "q = (1/9, 1/9, 1/5)", "equivalent_wavevectors": 8, "frequency_cm-1": 21, "speed_km_per_s": 2.3, "lifetime_ps": 7.1, "percent_of_heat": 2.3}, {"branch": 3, "at": "q = (1/9, 1/9, 0)", "equivalent_wavevectors": 4, "frequency_cm-1": 18, "speed_km_per_s": 2.6, "lifetime_ps": 9.8, "percent_of_heat": 2.2}, {"branch": 3, "at": "q = (2/9, 1/9, 1/5)", "equivalent_wavevectors": 16, "frequency_cm-1": 29, "speed_km_per_s": 2.2, "lifetime_ps": 4.2, "percent_of_heat": 2.1}], "heat_capacity_weighted_anharmonic_linewidth_percent_of_frequency": 7.4, "that_linewidth_without_four_phonon_scattering_percent": 4.2, "cubic_forces_at_classical_thermal_displacements_percent_of_harmonic": 24, "four_phonon_percent_of_heat_carrying_phonons_scattering": 25, "tunnelling_percent_of_conductivity": 23}, "structure": {"cell": {"a": 7.677, "c": 11.26}, "sites": [["Cs", "4d", 0, 0.5, 0.25], ["Au", "2a", 0, 0, 0], ["Au", "2b", 0, 0, 0.5], ["Br", "4e", 0, 0, 0.2174], ["Br", "8h", 0.2704, 0.2704, 0]], "relaxed_in": "r²SCAN+rVV10", "starting_structure": "a calculated one from the Materials Project"}, "ground_state": {"method": "r²SCAN+rVV10", "program": "dft", "energy_above_hull_meV_per_atom": 0, "magnetic_order": "none"}, "notes_on_the_results": {"notes": ["The conductivity would be 35% higher without four-phonon scattering, and 1% higher in the relaxation-time approximation.", "Our own correction for the longest sound waves, which phono3py's mesh samples poorly, gives 8% of the conductivity.", "The grains' walls are taken to scatter every phonon. The conductivity in grains includes 0.09 W/(m K) of tunnelling, which was calculated again with the walls' scattering added to the modes' widths. The values by axis within one grain include tunnelling.", "Tunnelling isn't calculated again for the mean values without four-phonon scattering and with one isotope of each element, but is held at 0.09 W/(m K).", "By the fitted force constants, the lowest optical mode at Γ is 36 cm⁻¹, moving the atoms mostly perpendicular to c, with 100% of its kinetic energy on Br (100% on Br2); and the lowest mode of the waves that double the cell, at the zone-boundary point q = (0, 0, 1), is 24 cm⁻¹, moving the atoms mostly perpendicular to c, with 50% of its kinetic energy on Au (27% on Au1 and 23% on Au2) and 48% on Br (34% on Br2 and 14% on Br1). Under 40 cm⁻¹ the fit can be off by tens of cm⁻¹, and can hide a weak instability. A mode can be low because its atoms are heavy, so these shares needn't show which atom is held most loosely.", "At 300 K its phonons are strongly damped. Heat then also shifts their frequencies, which is left out, and can change the value by a third or more.", "A separate calculation of its harmonic spectrum, by frozen waves, found no imaginary mode at its own wavevectors.", "The remaining notes are on the crystal's structure and ground state.", "In r²SCAN+rVV10, a gap as narrow as this crystal's is often half the real one, or less."]}, "run_times": {"this_property": ["Drawing of randomly displaced supercells: 1 s on 4 vCPUs (Intel Xeon).", "r²SCAN+rVV10 single point, 86 runs: from 10 s (30 atoms, 9 k-points) to 32 s (40 atoms, 12 k-points) on 16 vCPUs, summing to 23 min.", "r²SCAN DFPT permittivity and Born charges with their ground state (10 atoms, 5×5×5 k-mesh, 14×14×14 k-mesh for the density and further k-points of its own for the field's response): 69 s on 16 vCPUs (AMD EPYC).", "phono3py and FourPhonon, phonon Boltzmann transport with three-phonon scattering and randomly sampled four-phonon processes, after a fit of force constants to given forces (10 atoms, 810 three-phonon q-points): 3.3 min on 16 vCPUs (AMD EPYC).", "Together these used 7.4 vCPU-hours."]}}